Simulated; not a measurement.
{"formula": "BaI2", "space_group": "Pnma", "property": "relaxed structure and ground state", "method": {"name": "r²SCANh", "program": "dft", "in_general": "The crystal is relaxed with density functional theory in a plane-wave PAW code, using r²SCANh, a hybrid of r²SCAN with a tenth of exact exchange, with spin. DFT starts from a learned potential's guess (PET-MAD or PET-OMat) where that lies near the starting structure, and from the starting structure too where the guess goes far. A few collinear magnetic orders are tried wherever a moment survives, and the relaxation keeps the starting symmetry unless such an order lowers it. All this is at 0 K, for perfectly ordered crystals, without zero-point energy, spin–orbit coupling, a Hubbard U or long-range dispersion forces. Here r²SCAN relaxes each crystal first and searches its magnetic orders. r²SCANh then relaxes it again on a coarser k-mesh, and its energy is corrected to the usual mesh by the change that r²SCAN shows between the two. That leaves an error of about 2 meV per atom in an insulator, and up to 20 in a metal. Where both functionals give a crystal no moments and a gap of over 0.15 eV, and r²SCAN shows that the coarser mesh displaces its structure, that is corrected in the same way.", "caveats": ["Spin–orbit coupling, which is left out, may narrow this gap. In our tests on 207 iodides, pooled over methods from PBE and r²SCAN to hybrids and G₀W₀, it took 0.2 eV off the gap in the median, and up to 0.5."]}, "values": {"volume_Å3_per_atom": 43.13, "density_g_per_cm3": 5.02, "formation_energy_eV_per_atom": -2.144, "band_gap_eV": 4.41, "least_direct_gap_eV": 4.41, "magnetic_order": "none"}, "structure": {"cell": {"a": 8.963, "b": 5.361, "c": 10.77}, "sites": [["Ba", "4c", 0.2462, 0.25, 0.1163], ["I", "4c", 0.0238, 0.25, 0.8335], ["I", "4c", 0.1429, 0.25, 0.4285]], "relaxed_in": "r²SCANh", "starting_structure": "a measured one from the Crystallography Open Database", "before_relaxation": {"space_group": "Pnma", "cell": {"a": 8.922, "b": 5.304, "c": 10.695}, "sites": [["Ba", "4c", 0.2366, 0.25, 0.1215], ["I", "4c", 0.029, 0.25, 0.8387], ["I", "4c", 0.1393, 0.25, 0.4265]]}}, "measured": ["Measured at an unlisted temperature: a = 8.922 Å, b = 5.304 Å and c = 10.695 Å (Brackett et al., Journal of Physical Chemistry 67, 2132, 1963; COD 1527184). The relaxed volume is 2.2% larger. In the measured cell, the relaxed fractional coordinates put every atom within 0.11 Å of its measured place."], "notes_on_the_results": {"notes": ["Relaxed BaI₂: space group Pnma, 12 atoms in the primitive cell, 43.13 Å³ per atom, 5.02 g/cm³", "Neighbours: Ba has 9 I (7 at 3.49 to 3.65 and 2 at 4.11 Å). I1 has 5 Ba (1 at 3.64, 2 at 3.65 and 2 at 4.11 Å). I2 has 4 Ba (1 at 3.49, 2 at 3.50 and 1 at 3.59 Å).", "Formation energy: −2.144 eV per atom, from bcc Ba (space group Im-3m) and solid I₂ (space group Cmce).", "Magnetism: no moments.", "r²SCAN had relaxed the crystal to 43.21 Å³ per atom.", "Band gap (r²SCANh): 4.41 eV, direct, at Γ. The valence bands are as high at a point near k = (0.33, 0.2, 0), to within 0.01 eV. Spin–orbit coupling, which is left out, may narrow this gap. In our tests on 207 iodides, pooled over methods from PBE and r²SCAN to hybrids and G₀W₀, it took 0.2 eV off the gap in the median, and up to 0.5. On this structure r²SCAN's gap is 3.84 eV, and direct. Here k is in the reciprocal axes of the conventional cell."]}, "run_times": {"this_calculation": ["r²SCAN single point, 3 runs (12 atoms): from 5 s (8 k-points) to 16 s (24 k-points, spin-polarised) on 4 vCPUs (AMD EPYC), summing to 35 s.", "r²SCAN relaxation (12 atoms, 24 k-points, 6 steps): 28 s on 4 vCPUs (AMD EPYC).", "r²SCAN relaxation (12 atoms, 90 k-points, 2 steps): 6 s on 16 vCPUs (AMD EPYC).", "r²SCANh relaxation (12 atoms, 8 k-points, 3 steps): 24 s on 16 vCPUs (AMD EPYC).", "r²SCAN single point with band energies (12 atoms, 24 k-points, bands at 59 k-points): 10 s on 16 vCPUs (AMD EPYC).", "r²SCAN single point with band energies (12 atoms, 24 k-points, bands at 14 k-points): 13 s on 4 vCPUs (AMD EPYC).", "r²SCANh single point with band energies (12 atoms, 18 k-points, bands at 1 k-point): 20 s on 16 vCPUs (AMD EPYC).", "Together these used 21 vCPU-minutes."]}}